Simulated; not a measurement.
{"formula": "Li4FeN2", "space_group": "P-1", "property": "lattice thermal conductivity", "of": {"temperature_K": 600}, "method": {"name": "the phonons' Boltzmann equation with three-phonon, four-phonon and isotope scattering but none by spins, and wave-like tunnelling between branches, on forces from r²SCAN", "program": "The DFT code, phono3py 4.13 and FourPhonon 1.3, with our own scripts for the force constants", "known_error": "In our tests near 300 K, some in PBEsol, crystals that were too anharmonic for this method or had imaginary modes came out at 0.3 to 4 times the measured value."}, "notes": ["The crystal is taken as perfectly ordered, and any mixing of its elements on one kind of site, as in a solid solution, would usually lower the conductivity, and greatly if their masses differ widely.", "The forces are those of the antiferromagnetic state that was calculated, at 0 K. Heat that the spins carry is left out, and so is their scattering of phonons. That scattering would lower the lattice's part, above all where the spins are disordered. In our test at 300 K, MnF₂, MnO and MnTe, and NiO and Fe₂O₃ with a U, came out at 0.7 to 1.4 times their measured conductivities, but Cr₂O₃ at 3.4 times.", "An element's sites are numbered in the order in which the structure lists them.", "Wavevectors q are in the reciprocal axes of the conventional cell.", "The remaining notes are on the crystal's structure and ground state.", "r²SCAN can choose the wrong magnetic order, or give one to a crystal that really has none.", "r²SCAN puts the magnetic metals Cr, Fe and Co too low in energy beside many of their compounds, so this crystal's energy above the hull may be too high."], "caution": "Some of these results are doubtful; see the notes after them.", "values": {"conductivity_W_per_m_K": null}, "structure": {"cell": {"a": 5.173, "b": 5.768, "c": 6.706, "alpha": 89.96, "beta": 69.53, "gamma": 65.23}, "sites": [["Li", "2i", 0.0342, 0.3664, 0.3607], ["Li", "2i", 0.0845, 0.3395, 0.8597], ["Li", "2i", 0.1728, 0.9319, 0.0874], ["Li", "2i", 0.2212, 0.8885, 0.5591], ["Fe", "2i", 0.4843, 0.5044, 0.1783], ["N", "2i", 0.0961, 0.725, 0.3462], ["N", "2i", 0.14, 0.7069, 0.8381]], "relaxed_in": "r²SCAN", "starting_structure": "a calculated one from the Materials Project"}, "ground_state": {"method": "r²SCAN", "program": "dft", "energy_above_hull_meV_per_atom": 103, "magnetic_order": "antiferromagnetic"}, "notes_on_the_results": {"notes": ["The conductivity isn't settled, since in displacements as large as thermal motion's at 600 K the cubic forces are 31.7% of the harmonic ones, and we trust force constants of the lattice at rest only up to 30%. The fitted force constants give no imaginary phonon.", "Its phonons' widths are on average 9.9% of their frequencies, where we trust this perturbation theory only up to 8%. The solution itself came to 2.03 W/(m K), as a mean over directions. That and the figures below may be far off, and count as no values. In our tests, crystals that were too anharmonic mostly came out at 0.4 to 0.9 times their measured conductivities, but CuI at 4 times. The force constants were fitted to the forces in 70 randomly displaced supercells, with Born charges found by perturbation theory with PBEsol+U, on the crystal as relaxed in that, with a U of 3.5 eV on Fe.", "By direction, the solution came to 1.95 W/(m K) along a, 1.80 along b and 2.35 along c.", "The heat capacity is 3.19 MJ/(m³ K). In displacements as large as classical thermal motion's, the cubic forces are 32% of the harmonic ones. The strongest bonds set that figure, which says little of a loosely held atom. Over all the modes, most of which carry little heat, the phonons' widths are on average 9.9% of their frequencies. Four-phonon collisions make 17% of the scattering of those that carry the heat.", "Half of the heat is carried by phonons below 70 cm⁻¹, and nine tenths below 206, in a spectrum that reaches 806 and whose widest gap runs from 611 to 698. Half is carried by free paths of over 6.7 nm, in modes that hold 0.85% of the heat capacity. Half is carried by phonons that are faster than 3.4 km/s, and half by those that live longer than 1.8 ps. These medians follow whichever modes still carry the heat, so more scattering can raise them.", "By frequency, in steps of 50 cm⁻¹ from zero, the shares of the heat are 29, 43, 14, 4, 3, 2 and 1%, with 5% above 350. By branch, counted from the lowest at each wavevector, the first 6 carry 30, 26, 26, 4, 1 and 1%, and the other 36 together 12%.", "These are the 8 modes with the largest shares of the heat on this mesh of 567 wavevectors, each with its number of equivalent wavevectors, its frequency, speed and lifetime, and their joint share: branch 3 at q = (1/9, 1/9, 0), ×2, 48 cm⁻¹, 5.5 km/s, 7.9 ps, 2.8%; branch 3 at q = (1/9, 0, 1/7), ×2, 59 cm⁻¹, 6.6 km/s, 4.7 ps, 2.4%; branch 3 at q = (1/9, 0, 0), ×2, 49 cm⁻¹, 5.8 km/s, 6.3 ps, 2.3%; branch 3 at q = (0, 0, 1/7), ×2, 53 cm⁻¹, 6.8 km/s, 4.3 ps, 2.3%; branch 2 at q = (1/9, 0, 0), ×2, 28 cm⁻¹, 3.4 km/s, 17 ps, 2.2%; branch 1 at q = (0, 0, 1/7), ×2, 25 cm⁻¹, 3.3 km/s, 15 ps, 1.9%; branch 2 at q = (0, 1/9, 0), ×2, 34 cm⁻¹, 4.7 km/s, 6.1 ps, 1.4%; branch 2 at q = (0, 0, 1/7), ×2, 34 cm⁻¹, 4.4 km/s, 5.8 ps, 1.3%. The modes nearest Γ also stand for the longer waves that the mesh misses, so their shares, and those of the lowest frequencies, depend on the mesh. The four-phonon rates are sampled at random, so the lifetime and share of a mode that is scattered mostly that way can be far off.", "It would be 15% higher without four-phonon scattering, the same with one isotope of each element, and the same by relaxation times. Tunnelling between modes gives 31% of it, or 0.64 W/(m K), which is left out of the shares of the heat above. Our own correction for the longest sound waves, which phono3py's mesh samples poorly, gives 10% of the conductivity. In grains of 100 nm, whose walls scatter every phonon, it is 1.86 W/(m K), or 92% as much. That includes 0.64 W/(m K) of tunnelling, which was calculated again with the walls' scattering added to the modes' widths. Of the heat in those grains, tunnelling aside, half is carried below 75 cm⁻¹ and nine tenths below 229, and the lowest three branches carry 80%. With tunnelling, the conductivity within such a grain is 1.76 W/(m K) along a, 1.66 along b and 2.18 along c. Tunnelling isn't calculated again for the mean values without four-phonon scattering and with one isotope of each element, but is held at 0.64 W/(m K).", "By the fitted force constants, the lowest optical mode at Γ is 117 cm⁻¹, with 51% of its kinetic energy on Fe, 34% on Li (21% on Li1) and 15% on N; and the lowest mode of the waves that double the cell, at q = (0, 1/2, 0), is 43 cm⁻¹, moving the atoms mostly along a, with 64% of its kinetic energy on Fe, 19% on N and 17% on Li. A mode can be low because its atoms are heavy, so these shares needn't show which atom is held most loosely.", "At 600 K its phonons are strongly damped. Heat then also shifts their frequencies, which is left out, and can change the value by a third or more.", "A separate calculation of its harmonic spectrum, by frozen waves, found no imaginary mode at its own wavevectors.", "The remaining notes are on the crystal's structure and ground state.", "The crystal's relaxation began in space group Immm with 7 atoms in the primitive cell, and didn't keep that symmetry.", "Against the structure on which the magnetic orders were first compared, the lowest one's relaxation strains the crystal by up to 9.1% and shifts atoms by up to 0.77 Å.", "Without a U, the gap in r²SCAN of a compound with moments on an open d shell can be several times too narrow."]}, "run_times": {"this_property": ["Drawing of randomly displaced supercells: 3 s on 4 vCPUs (AMD EPYC).", "r²SCAN single point, 74 runs (spin-polarised): from 14 s (84 atoms, 2×2×2 k-mesh) to 3.0 min (140 atoms, 9 k-points) on 16 vCPUs, summing to 78 min.", "PBEsol+U single point, 4 runs (28 atoms, spin-polarised): from 14 s (144 k-points) to 30 s (120 k-points) on 16 vCPUs, summing to 85 s.", "PBEsol+U search for the lowest filling of the orbitals (28 atoms, 8 k-points, spin-polarised, light settings): 60 s on 4 vCPUs (Intel Xeon).", "PBEsol+U relaxation (28 atoms, 60 k-points, spin-polarised, 7 steps): 61 s on 16 vCPUs (Intel Xeon).", "PBEsol+U single point with band energies, 3 runs (28 atoms, 120 k-points, spin-polarised): from 30 s (bands at 60 k-points) to 55 s (bands at 216 k-points) on 16 vCPUs (Intel Xeon), summing to 2.0 min.", "PBEsol+U DFPT permittivity and Born charges with their ground state (28 atoms, 120 k-points, 480-point k-mesh for the field's response in a reduced basis, spin-polarised): 8.0 min on 32 vCPUs (AMD EPYC).", "phono3py and FourPhonon, phonon Boltzmann transport with three-phonon scattering and randomly sampled four-phonon processes, after a fit of force constants to given forces (14 atoms, 567 three-phonon q-points): 10 min on 16 vCPUs (AMD EPYC).", "Together these used 29 vCPU-hours."]}}